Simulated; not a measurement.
{"material": "amorphous Si₈₉Ca₁₁ oxide", "nominal_atomic_percent": {"Ca": 3.81, "O": 65.4, "Si": 30.8}, "how_its_cells_were_made": "The learned potential PET-MAD-S 1.6 cooled 6 melts of about 101 atoms (starting temperature 4100 to 4500 K) at 91 to 98 K/ps, with its pressure corrected to DFT's, to 45% of their starting temperature, and then to 300 K in a few ps. VASP, in r²SCAN+rVV10 without spin, then relaxed each glass's atoms and volume at 0 K. Springs kept the hot anions from pairing. So fast a quench leaves more disorder than a real glass has, and the composition may really crystallise or unmix.", "cell": "Number 1 of 6. One cell's values scatter about the glass's.", "atoms_in_the_cell": {"Ca": 4, "O": 66, "Si": 31}, "structure": {"method": "A learned potential's quench, last relaxed in r²SCAN+rVV10 by our DFT code.", "cubic_cell_side_angstrom": 11.398, "positions_angstrom": {"Ca": [[10.91, 9.56, 3.04], [8.41, 2.17, 10.55], [7.1, 10.3, 2.02], [1.16, 5.97, 2.05]], "O": [[1.13, 5.21, 6.28], [2.28, 6.57, 8.31], [6.97, 4.74, 2.32], [6.55, 2.69, 0.62], [7.38, 4.53, 9.05], [0.01, 4.36, 1.17], [10.19, 9.55, 5.2], [2.65, 3.48, 7.33], [2.07, 9.17, 0.29], [5.78, 5.28, 4.53], [7.89, 6.94, 7.92], [4.05, 10.35, 9.18], [10.71, 7.34, 2.97], [10.83, 2.55, 3.09], [5.37, 0.87, 1.99], [8.01, 6.7, 3.76], [4.99, 0.92, 10.77], [8.75, 0.19, 11.35], [5.29, 11.11, 7.0], [0.78, 0.52, 4.11], [8.73, 6.8, 1.34], [6.47, 5.89, 0.03], [7.1, 2.29, 3.21], [0.85, 10.04, 9.56], [2.06, 2.24, 2.7], [4.78, 3.64, 9.03], [8.91, 6.23, 10.25], [0.65, 4.89, 9.48], [9.86, 9.34, 10.38], [3.67, 9.14, 6.78], [5.95, 7.28, 6.14], [2.85, 4.78, 2.59], [5.36, 6.27, 9.17], [0.08, 3.15, 7.53], [3.34, 1.46, 8.8], [7.03, 8.06, 10.78], [10.54, 9.27, 7.79], [5.45, 0.73, 4.66], [7.96, 10.59, 4.04], [1.82, 7.62, 5.88], [4.84, 2.23, 6.78], [4.37, 7.87, 10.95], [9.29, 9.65, 1.59], [0.65, 11.07, 6.57], [10.13, 3.03, 9.79], [3.95, 8.09, 4.28], [0.0, 10.79, 0.55], [2.02, 6.64, 11.01], [2.08, 9.84, 4.68], [9.23, 11.24, 6.53], [9.82, 5.08, 8.08], [5.98, 8.86, 8.17], [2.44, 0.21, 10.92], [3.89, 2.83, 0.95], [5.88, 4.82, 7.03], [0.09, 7.48, 9.46], [3.7, 5.88, 6.16], [4.49, 2.86, 3.47], [7.8, 9.06, 6.28], [5.64, 6.98, 2.58], [5.05, 9.46, 2.2], [8.92, 3.14, 1.38], [1.17, 2.85, 5.14], [3.02, 0.61, 5.78], [3.15, 7.53, 1.86], [9.71, 4.92, 3.08]], "Si": [[7.4, 3.26, 1.94], [4.73, 9.83, 7.8], [3.9, 2.74, 8.0], [8.58, 10.17, 5.39], [8.53, 5.71, 8.77], [1.67, 11.27, 5.32], [1.32, 10.46, 11.05], [4.48, 8.11, 2.73], [5.13, 1.84, 0.69], [5.71, 7.07, 10.56], [2.24, 6.29, 6.7], [3.28, 3.3, 2.42], [1.24, 3.62, 6.55], [3.7, 0.36, 9.92], [6.61, 5.95, 3.32], [7.9, 6.76, 11.39], [5.29, 5.83, 5.94], [6.96, 8.03, 7.15], [0.84, 2.12, 3.73], [10.85, 3.99, 8.8], [5.83, 4.81, 8.63], [2.94, 7.83, 0.28], [4.63, 0.82, 6.03], [10.31, 3.76, 2.1], [10.6, 10.34, 6.61], [2.96, 8.66, 5.4], [9.36, 6.5, 2.83], [9.75, 10.4, 0.25], [5.59, 1.7, 3.41], [1.25, 6.37, 9.56], [11.01, 9.01, 9.3]]}}, "density": {"method": "The volume that VASP's r²SCAN+rVV10 gave after the learned potential's quench.", "known_error": "It was 4% from the measured density (root mean square) in 45 oxide glasses and dense films.", "g_per_cm3": 2.34}, "thermal_conductivity": {"method": "Calculated by the harmonic theory of Allen and Feldman, in r²SCAN+rVV10 without spin, by our plane-wave PAW DFT code. That relaxed the cell's atoms again at its volume, to 0.003 eV/Å, and found its force constants by perturbation theory, at 500 eV and Γ. They were interpolated to 4×4×4 wavevectors, with the long-ranged forces of the Born charges. A mode's diffusivity sums its couplings to the others by the heat flux, and we gave that sum's delta function a Gaussian's standard deviation of 1.4 meV, which is four spacings of the lower half of the modes. The modes have Bose–Einstein statistics, and the structure is frozen at every temperature. Anharmonicity, the long free paths of sound waves, any electrons' heat and a film's interfaces are left out.", "known_error": "It usually reads low, and it failed its check on films. For about 55 bulk oxide glasses at room temperature, it gave a median 0.8 of the measured value, and 0.65 to 1.1 for eight in ten. About a quarter of those were measured as diffusivities, which we multiplied by our own heat capacities. For 19 oxide and nitride films the median was 0.8 too, but that range was 0.5 to 1.6, and it predicted the changes between one laboratory's films no better than assuming none. In–Zn and In–Ga–Zn oxides read 0.45 to 0.75, and no oxide of Hf or Zr could be checked. Other temperatures are nearly unchecked, and the cold values can be much lower still, as Si₃N₄'s was at 100 K.", "cautions": ["Some of these results are doubtful; see the notes after them."], "at_300_k_w_per_m_k": 0.796, "along_x_y_and_z_at_300_k_w_per_m_k": [0.924, 0.667, 0.798], "by_temperature_w_per_m_k": {"100 K": 0.405, "150 K": 0.557, "200 K": 0.662, "250 K": 0.739, "300 K": 0.796, "400 K": 0.877, "500 K": 0.928, "600 K": 0.962}, "notes_on_the_results": {"cautions": ["In this cell, some interpolated modes away from Γ are imaginary, and are left out."]}}, "dielectric_response": {"method": "Perturbation theory in r²SCAN+rVV10 by our DFT code, on a shifted 2×2×2 mesh, with the ions' part from the harmonic modes at Γ. One soft mode can dominate that part in a cell.", "known_error": "These weren't themselves checked against measurements. In 356 oxide cells both constants were a median 2% above those of a method in VASP, whose static constant erred by about 25% against measured oxides. That one was 1.6 to 1.8 times too high for five of nine films with much La or Zr, and only 0.4 to 0.6 of the four highest measured constants, those of Nb₂O₅, SrTa₂O₆, LaLuO₃ and a bismuth borate.", "electronic_dielectric_constant": 2.25, "static_dielectric_constant": 5.34, "mean_born_charges_e": {"Ca": 2.33, "O": -1.62, "Si": 3.15}}, "run_times": ["r²SCAN+rVV10 relaxation, perturbation theory with a field and Allen–Feldman sums in our DFT code (101 atoms): 460 s on 16 vCPUs (AMD EPYC)."]}